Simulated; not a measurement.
{"formula": "C6H16Cl6N4O4Re", "space_group": "P-1", "property": "effective masses", "method": {"name": "r²SCAN+rVV10 without spin–orbit coupling or phonons, as the bare bands' conductivity masses, averaged over each edge's carriers at 300 K", "program": "The DFT code and BoltzTraP2 26.3.1"}, "notes": ["A carrier's mass is the harmonic mean over directions.", "The distance to the next band is the least at one k-point, among the states within 0.1 eV of the edge.", "A density-of-states mass is that of one band with both spins which would hold as many carriers.", "Spin–orbit coupling on its heavy atoms can change the masses markedly.", "The moments are held in their order, which a real crystal may have lost at 300 K. Another order, even of nearly the same energy, can halve or double a heavy mass.", "Values are capped at 50 mₑ. A heavier mass is only rough, and the interpolation's noise can make it far too light.", "Coordinates of k are in the reciprocal axes of the conventional cell.", "The remaining notes are on the crystal's structure and ground state.", "Without a U, the gap in r²SCAN+rVV10 of a compound with moments on an open d shell can be several times too narrow.", "With spin–orbit coupling a gap in r²SCAN+rVV10 is usually too narrow, so it needn't be nearer the real one than the gap without.", "The magnetic orders were compared without spin–orbit coupling, which is strong on Re, and can change which is lowest.", "r²SCAN+rVV10 can choose the wrong magnetic order, or give one to a crystal that really has none."], "caution": "Some of these results are doubtful; see the notes after them.", "values": {"electron_mass_mₑ": 9.7, "electron_masses_by_direction_mₑ": {"at 11° from b": 5.5, "at 21° from a": 9.2, "at 3° from the normal to the ab plane": "over 50"}, "electron_density_of_states_mass_mₑ": 4.5, "effective_density_of_conduction_states_at_300_K_per_cm3": 2.4e+20, "conduction_bottom_at": "zone-boundary point k = (0.5, 0.5, −0.5)", "distance_to_the_next_conduction_band_of_its_spin_eV": 0.0, "distance_to_the_conduction_bottom_of_the_other_spin_eV": 0.49, "hole_mass_mₑ": 17, "hole_masses_by_direction_mₑ": {"at 13° from the normal to the bc plane": 10, "at 20° from [011]": 20, "at 15° from [01−1]": 35}, "hole_density_of_states_mass_mₑ": 8.2, "effective_density_of_valence_states_at_300_K_per_cm3": 5.9e+20, "valence_top_at": "near k = (−0.03, 0.3, 0.32)", "distance_to_the_next_valence_band_of_its_spin_eV": 0.0, "distance_to_the_valence_top_of_the_other_spin_eV": 0.66}, "structure": {"cell": {"a": 7.846, "b": 7.964, "c": 8.155, "alpha": 108.5, "beta": 111.93, "gamma": 99.69}, "sites": [["N", "2i", 0.3157, 0.5976, 0.5468], ["N", "2i", 0.4639, 0.6712, 0.3907], ["H", "2i", 0.1409, 0.7762, 0.5265], ["H", "2i", 0.1716, 0.6028, 0.8796], ["H", "2i", 0.271, 0.4456, 0.8574], ["H", "2i", 0.2633, 0.1396, 0.792], ["H", "2i", 0.2879, 0.5593, 0.6475], ["H", "2i", 0.3265, 0.8651, 0.3181], ["H", "2i", 0.4453, 0.3135, 0.6721], ["H", "2i", 0.4749, 0.2753, 0.9407], ["Re", "1a", 0, 0, 0], ["C", "2i", 0.2466, 0.7261, 0.4893], ["C", "2i", 0.3391, 0.7717, 0.3897], ["C", "2i", 0.4485, 0.5643, 0.486], ["O", "2i", 0.2743, 0.5674, 0.8521], ["O", "2i", 0.3609, 0.2524, 0.8221], ["Cl", "2i", 0.0581, 0.0768, 0.3271], ["Cl", "2i", 0.066, 0.3189, 0.0551], ["Cl", "2i", 0.3293, 0.0292, 0.09]], "relaxed_in": "r²SCAN+rVV10", "starting_structure": "a measured one from the Crystallography Open Database"}, "ground_state": {"method": "r²SCAN+rVV10", "program": "dft", "energy_above_hull_meV_per_atom": 139, "magnetic_order": "ferromagnetic", "kind_of_order_is_decided_in_this_method": false}, "notes_on_the_results": {"notes": ["Electrons, whose edge lies at the zone-boundary point k = (0.5, 0.5, −0.5): 5.49 mₑ at 11° from b, 9.20 at 21° from a and 51 at 3° from the normal to the ab plane, with a harmonic mean of 9.67. Their density-of-states mass, that of one band with both spins which would hold as many carriers as all their valleys do, is 4.48 mₑ. At the edge's own wavevector, the next band of its spin lies 0.12 eV higher. Among the states within 0.1 eV of the edge, that vertical distance falls to zero. The other spin's edge lies about 0.49 eV higher.", "The remaining notes are on the crystal's structure and ground state.", "The magnetic order is undecided, since the lowest states are too close to rank with confidence. The spins lie 7.8 Å or more apart and hardly couple, so they would be paramagnetic at all but the lowest temperatures.", "The gap depends on the order: in r²SCAN+rVV10 and on the same k-points, another state, with opposed spins and no net moment, has a gap that is 0.06 eV wider."], "on_the_method": {"known_error": "We have no test on magnets or on crystals of molecules or on bands as narrow as its electrons' and holes', whose masses depend strongly on the functional, and whose real carriers often hop as small polarons."}}, "run_times": {"this_property": ["r²SCAN+rVV10 single point with band energies, 5 runs (37 atoms, 96 k-points, spin-polarised): from 56 s (bands at 76 k-points) to 4.1 min (bands at 320 k-points) on 16 vCPUs, summing to 8.5 min.", "BoltzTraP2, band interpolation and Boltzmann transport (37 atoms, 8 bands, 342 irreducible k-points): 4 s on 4 vCPUs (AMD EPYC).", "Together these used 2.3 vCPU-hours."]}}